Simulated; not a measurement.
{"material": "amorphous Al₀.₅Ti₀.₅O₁.₅N₀.₁₇ on monolayer MoS₂", "family": "amorphous insulators on monolayer channels", "design": {"channel": "MoS2", "host": "Ti", "guest": "Al", "share": 0.5, "nitrogen": 0.1}, "what": "one cell of amorphous Al₀.₅Ti₀.₅O₁.₅N₀.₁₇", "formula": "Al21Ti21N7O63", "method": "Quenched from the melt with the learned potential PET-MAD, which also gave the vibrations, and relaxed with its cell in r²SCAN (our DFT code). The gap with vibrations is from one snapshot, so its difference from the gap at rest is noisy. A gap is at Γ. It passes over one filled level for every 20 anions, and up to as many empty ones that are spread over fewer than ten atoms. The optical permittivity is from r²SCAN in VASP.", "check_against_measurements": {"summary": "This method failed its check, against 20 barriers for holes by photoemission on MoS₂ and WS₂ of one or more layers. A change of insulator was 1.31 eV off (root mean square), where 0.5 was allowed and predicting no change gives 1.28. The values were 1.0 eV off, and the worst, one each of TiO₂ and ZnO, 2.5 eV. Three changes of channel on silica were 0.95 eV off, against 0.57. Six conduction edges by internal photoemission were from 0.4 eV too low to 1.4 eV too high. These figures are from before hydrogen was tethered to the anions in the melt. The channel's gap, which the barrier for electrons subtracts, is unchecked, as are the density, the permittivity and the bonds.", "properties": {}}, "caveats": ["By our own rule, a cell is partly crystallised if its cations' strongest Bragg peak is over half a perfect crystal's. Glassy ones have 0.15 to 0.4 of it, and some lie between.", "The hybrid's gaps of these glasses can miss those of real films by about 2 eV either way. Silica's is 9.9 eV against a measured 8.9 (Afanas'ev and Stesmans, 2000)."], "quench_ps": 14.1, "partly_crystallised": false, "density_g_cm3": 3.265, "optical_permittivity_zz": 3.784, "gap_ev": {"r2scan": 2.647, "hse06": 3.824, "dielectric_dependent_pbe0": 4.729, "dielectric_dependent_pbe0_with_vibrations": 4.84}, "cations": {"Al": {"anions_around": 4.476, "median_bond_angstrom": 1.813}, "Ti": {"anions_around": 5.381, "median_bond_angstrom": 1.955}}, "largest_force_left_ev_angstrom": 0.056, "structure_from_learned_potential": {"lattice_angstrom": [[11.091, 0.0, 0.0], [0.0, 11.091, 0.0], [0.0, 0.0, 11.091]], "sites_fractional": [["O", 0.2559, 0.8599, 0.8921], ["Al", 0.719, 0.3658, 0.2556], ["Al", 0.7394, 0.4241, 0.5449], ["Al", 0.1483, 0.8987, 0.6061], ["Ti", 0.8896, 0.8767, 0.8224], ["O", 0.208, 0.0226, 0.6889], ["O", 0.5873, 0.3666, 0.5957], ["O", 0.4351, 0.1901, 0.6657], ["Ti", 0.2119, 0.4057, 0.7741], ["N", 0.3573, 0.0672, 0.8896], ["O", 0.2188, 0.6391, 0.0604], ["Ti", 0.8062, 0.729, 0.56], ["Al", 0.4972, 0.0375, 0.277], ["O", 0.2222, 0.2411, 0.0471], ["O", 0.8128, 0.424, 0.139], ["O", 0.187, 0.2396, 0.7918], ["O", 0.502, 0.648, 0.4054], ["O", 0.6563, 0.5786, 0.2047], ["O", 0.3842, 0.5713, 0.5864], ["Al", 0.4921, 0.1533, 0.8144], ["Ti", 0.3471, 0.5822, 0.38], ["Ti", 0.7483, 0.5839, 0.8117], ["Al", 0.7964, 0.0932, 0.2109], ["Al", 0.3591, 0.1692, 0.0206], ["O", 0.8885, 0.4391, 0.45], ["O", 0.752, 0.7438, 0.3935], ["Ti", 0.0389, 0.5006, 0.5178], ["O", 0.7241, 0.6779, 0.9536], ["O", 0.7357, 0.802, 0.1531], ["Al", 0.5912, 0.2036, 0.0839], ["O", 0.8727, 0.701, 0.7513], ["Ti", 0.9457, 0.4245, 0.7967], ["O", 0.961, 0.1123, 0.4943], ["O", 0.8201, 0.4517, 0.6933], ["O", 0.5616, 0.9053, 0.3305], ["O", 0.0034, 0.2597, 0.0746], ["Ti", 0.579, 0.9157, 0.6566], ["N", 0.5751, 0.9994, 0.8043], ["Ti", 0.0496, 0.6861, 0.7099], ["O", 0.7144, 0.5876, 0.5453], ["Ti", 0.8581, 0.3124, 0.0114], ["O", 0.516, 0.8352, 0.9855], ["Al", 0.0286, 0.9665, 0.0621], ["Ti", 0.427, 0.4114, 0.6087], ["O", 0.5948, 0.5569, 0.7801], ["O", 0.7901, 0.996, 0.3454], ["O", 0.0681, 0.2122, 0.3177], ["N", 0.4353, 0.8432, 0.695], ["Ti", 0.2177, 0.3243, 0.4364], ["Al", 0.1333, 0.2848, 0.1797], ["O", 0.6502, 0.0509, 0.5635], ["O", 0.9163, 0.0331, 0.1401], ["O", 0.6724, 0.4347, 0.3901], ["O", 0.1119, 0.4443, 0.174], ["O", 0.2702, 0.2895, 0.2794], ["Al", 0.2709, 0.173, 0.6536], ["Ti", 0.7336, 0.0853, 0.8558], ["O", 0.7751, 0.2509, 0.5326], ["O", 0.8163, 0.2392, 0.2883], ["O", 0.7539, 0.9215, 0.9229], ["O", 0.0947, 0.0648, 0.9441], ["O", 0.3409, 0.9777, 0.291], ["N", 0.5736, 0.3388, 0.1835], ["O", 0.8576, 0.0345, 0.7615], ["Ti", 0.4438, 0.2881, 0.2921], ["O", 0.4956, 0.2342, 0.9562], ["O", 0.9501, 0.6309, 0.1083], ["Al", 0.6701, 0.8207, 0.0137], ["Ti", 0.4356, 0.9065, 0.8648], ["Al", 0.3516, 0.7047, 0.6721], ["N", 0.0799, 0.4983, 0.688], ["O", 0.1826, 0.5013, 0.4317], ["O", 0.2743, 0.7181, 0.3365], ["O", 0.265, 0.3433, 0.615], ["O", 0.3436, 0.6449, 0.8244], ["O", 0.133, 0.9067, 0.1683], ["Al", 0.2086, 0.0057, 0.8519], ["Ti", 0.6499, 0.6062, 0.3793], ["Al", 0.6215, 0.2066, 0.605], ["Ti", 0.8131, 0.0297, 0.506], ["O", 0.3919, 0.3789, 0.4427], ["O", 0.3821, 0.4204, 0.7852], ["O", 0.6903, 0.7962, 0.6625], ["O", 0.2024, 0.7466, 0.6278], ["N", 0.8496, 0.4865, 0.9235], ["O", 0.1161, 0.4251, 0.9142], ["O", 0.5056, 0.1702, 0.3785], ["O", 0.0299, 0.8608, 0.7072], ["O", 0.0936, 0.6615, 0.8624], ["O", 0.6395, 0.0786, 0.1788], ["Al", 0.1034, 0.093, 0.4231], ["Al", 0.5237, 0.4967, 0.1493], ["Al", 0.4608, 0.5392, 0.8623], ["Ti", 0.9152, 0.2722, 0.4302], ["O", 0.6497, 0.2044, 0.7637], ["O", 0.138, 0.9365, 0.4466], ["O", 0.4897, 0.5341, 0.0087], ["O", 0.4322, 0.1509, 0.1608], ["N", 0.7452, 0.1932, 0.0012], ["O", 0.3995, 0.5037, 0.2489], ["Al", 0.0953, 0.2293, 0.9382], ["Al", 0.7046, 0.8638, 0.2939], ["O", 0.9795, 0.8635, 0.9484], ["O", 0.2269, 0.1602, 0.4968], ["Al", 0.2334, 0.7104, 0.9223], ["Ti", 0.091, 0.544, 0.0554], ["Ti", 0.2249, 0.8756, 0.2973], ["Ti", 0.7997, 0.5914, 0.0845], ["O", 0.9682, 0.6552, 0.5445], ["O", 0.8653, 0.8887, 0.5431], ["O", 0.0589, 0.3274, 0.5134], ["O", 0.9476, 0.2722, 0.8545]]}, "structure_after_r2scan": {"lattice_angstrom": [[11.091, 0.102, 0.113], [0.102, 11.189, -0.138], [0.113, -0.138, 10.98]], "sites_fractional": [["O", 0.2571, 0.8619, 0.8969], ["Al", 0.7151, 0.3665, 0.2574], ["Al", 0.7396, 0.4261, 0.5442], ["Al", 0.1508, 0.8972, 0.603], ["Ti", 0.8898, 0.8741, 0.8194], ["O", 0.2097, 0.0207, 0.6875], ["O", 0.5889, 0.3655, 0.6004], ["O", 0.4348, 0.1884, 0.6672], ["Ti", 0.2094, 0.4061, 0.777], ["N", 0.3579, 0.0657, 0.8886], ["O", 0.2145, 0.6412, 0.0646], ["Ti", 0.8128, 0.7296, 0.5587], ["Al", 0.4982, 0.0305, 0.2677], ["O", 0.2183, 0.241, 0.0474], ["O", 0.8046, 0.43, 0.1406], ["O", 0.1869, 0.241, 0.793], ["O", 0.4965, 0.6526, 0.4158], ["O", 0.646, 0.5825, 0.2103], ["O", 0.3833, 0.5688, 0.592], ["Al", 0.4929, 0.1517, 0.8134], ["Ti", 0.342, 0.5885, 0.3868], ["Ti", 0.7472, 0.5851, 0.8052], ["Al", 0.7918, 0.0933, 0.2056], ["Al", 0.3566, 0.1692, 0.0203], ["O", 0.8878, 0.4347, 0.4458], ["O", 0.7504, 0.7424, 0.3939], ["Ti", 0.0357, 0.4967, 0.5173], ["O", 0.7201, 0.6799, 0.949], ["O", 0.7439, 0.7884, 0.1482], ["Al", 0.5882, 0.2057, 0.0827], ["O", 0.879, 0.6975, 0.751], ["Ti", 0.9436, 0.4242, 0.7969], ["O", 0.9604, 0.1126, 0.4919], ["O", 0.8211, 0.45, 0.6901], ["O", 0.565, 0.9003, 0.3172], ["O", 0.9992, 0.265, 0.0757], ["Ti", 0.5855, 0.9175, 0.6596], ["N", 0.5775, 0.0001, 0.8073], ["Ti", 0.0558, 0.6846, 0.7072], ["O", 0.7178, 0.5915, 0.55], ["Ti", 0.8547, 0.3186, 0.0126], ["O", 0.5182, 0.8444, 0.9944], ["Al", 0.0286, 0.9659, 0.0571], ["Ti", 0.4282, 0.4114, 0.6117], ["O", 0.5938, 0.557, 0.7769], ["O", 0.7899, 0.9927, 0.3362], ["O", 0.0619, 0.201, 0.31], ["N", 0.4444, 0.8422, 0.697], ["Ti", 0.2233, 0.3274, 0.4427], ["Al", 0.1284, 0.2851, 0.1818], ["O", 0.655, 0.051, 0.5624], ["O", 0.91, 0.0331, 0.1282], ["O", 0.6704, 0.4396, 0.3935], ["O", 0.1081, 0.4445, 0.1816], ["O", 0.2661, 0.2905, 0.2827], ["Al", 0.2721, 0.1707, 0.6539], ["Ti", 0.7355, 0.0849, 0.8594], ["O", 0.7758, 0.2531, 0.53], ["O", 0.8109, 0.2385, 0.2844], ["O", 0.7552, 0.9249, 0.9266], ["O", 0.094, 0.0651, 0.9424], ["O", 0.3429, 0.9717, 0.2827], ["N", 0.5683, 0.3388, 0.1896], ["O", 0.8598, 0.0323, 0.7631], ["Ti", 0.4418, 0.2776, 0.2948], ["O", 0.492, 0.2337, 0.9568], ["O", 0.9457, 0.6271, 0.1085], ["Al", 0.6727, 0.823, 0.0131], ["Ti", 0.4379, 0.9066, 0.8699], ["Al", 0.3579, 0.7065, 0.6771], ["N", 0.0776, 0.496, 0.6879], ["O", 0.1855, 0.5005, 0.4379], ["O", 0.267, 0.7218, 0.3412], ["O", 0.267, 0.3423, 0.6184], ["O", 0.3538, 0.6544, 0.8322], ["O", 0.1304, 0.9081, 0.1651], ["Al", 0.2111, 0.0041, 0.8506], ["Ti", 0.645, 0.6094, 0.3848], ["Al", 0.63, 0.2076, 0.6068], ["Ti", 0.8159, 0.0274, 0.498], ["O", 0.397, 0.3754, 0.4444], ["O", 0.3779, 0.4253, 0.7904], ["O", 0.7044, 0.804, 0.6719], ["O", 0.2104, 0.7486, 0.6285], ["N", 0.8431, 0.4891, 0.9223], ["O", 0.1104, 0.4279, 0.918], ["O", 0.5042, 0.1602, 0.3758], ["O", 0.0285, 0.8581, 0.7], ["O", 0.1032, 0.6624, 0.8574], ["O", 0.6372, 0.0769, 0.1693], ["Al", 0.1058, 0.0939, 0.4219], ["Al", 0.5182, 0.497, 0.1559], ["Al", 0.4622, 0.5405, 0.8656], ["Ti", 0.9168, 0.2691, 0.4231], ["O", 0.6506, 0.2014, 0.7657], ["O", 0.141, 0.9391, 0.4445], ["O", 0.4942, 0.5265, 0.0109], ["O", 0.4292, 0.1488, 0.1596], ["N", 0.7439, 0.2008, 0.0015], ["O", 0.3898, 0.5131, 0.2513], ["Al", 0.0919, 0.228, 0.9384], ["Al", 0.7104, 0.8574, 0.2902], ["O", 0.9818, 0.8602, 0.9439], ["O", 0.2273, 0.1611, 0.4962], ["Al", 0.2337, 0.7139, 0.9281], ["Ti", 0.0903, 0.5426, 0.0623], ["Ti", 0.2247, 0.875, 0.2918], ["Ti", 0.793, 0.5985, 0.0855], ["O", 0.9722, 0.6541, 0.5395], ["O", 0.8694, 0.8873, 0.5314], ["O", 0.0601, 0.326, 0.5076], ["O", 0.9478, 0.274, 0.8545]]}, "run_times": ["r²SCAN and HSE06 on the channel in our DFT code, 2 runs (3 to 12 atoms): 8 to 30 s each on 16 vCPUs (AMD EPYC, Intel Xeon).", "melt, quench and vibrations of the glass with PET-MAD, 6 runs (112 atoms): 2,227 to 2,305 s each on 4 vCPUs (AMD EPYC).", "r²SCAN relaxation of the glass in our DFT code, 6 runs (112 atoms): 220 to 938 s each on 16 vCPUs (AMD EPYC).", "levels of the glass in our DFT code, once with HSE06 and twice with dielectric-dependent PBE0, 6 runs (112 atoms): 280 to 652 s each on 16 vCPUs (AMD EPYC).", "melt and quench of the film with PET-MAD, 16 runs (140 atoms): 2,239 to 4,542 s each on 4 vCPUs (AMD EPYC).", "relaxation of the sheet on the film with PET-MAD and D3, 16 runs (176 atoms): 409 to 1,082 s each on 4 vCPUs (AMD EPYC).", "r²SCAN+rVV10 relaxation of the stack in our DFT code, 16 runs (176 atoms): 71 to 265 s each on 16 vCPUs (AMD EPYC, Intel Xeon)."]}